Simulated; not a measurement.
{"material": "amorphous SiO₂/largely crystalline HfO₂ with an oxide layer of 50% Ra and 50% Zr", "family": "dipole layers between amorphous silica and largely crystalline hafnia", "design": {"dopant": "Zr", "codopant": "Ra", "share": 50}, "added_cations_1e14_per_cm2": {"Ra": 3.63, "Zr": 3.63}, "method": "Learned potentials made this structure. NEP89 quenched the two films, and PET-MAD relaxed them, and then, with every mass set to 25 u, melted the middle of the stack at 5000 K, held it at 3200 K for 4.5 ps, cooled it to 1400 K in 9 ps and then to 100 K, and relaxed it. r²SCAN at 500 eV (PAW, Γ point, dipole correction) then relaxed it for up to 12 steps, towards 0.12 eV/Å. Atoms tagged 0 stayed where the potentials put them, and those tagged 2 moved as one body. The undoped stacks' and crystalline oxides' values were calculated beforehand in the DFT code, with the same PAW files. A threshold shift is the vacuum step of a blank, which is the same stack with a layer of HfO₂, less this stack's.", "check_against_measurements": "This method missed its check: for six elements, differences between mean shifts were 0.32 V off, where 0.25 was allowed and predicting no change gives 0.44. That supports a large change's direction, and not its size. The other quantities are unchecked. No measured shift was compared for Ra. No measured shift was compared for Zr.", "limits": "There is no silicon channel, gate metal or fixed charge, and the layer was put at the interface by hand. The potentials have no explicit long-range electrostatics. PET-MAD's energies favour large dipoles more than r²SCAN's do, so it probably exaggerates differences between layers. The slab's free faces can set its gap. The melt's height is fixed by an assumed volume for each oxide, which the added thickness mostly repeats.", "note": "This is one small glass. Its step scatters from glass to glass by 0.6 to 1.2 V, depending on the layer, so only the mean of many is a prediction. A state's shares are as the DFT code divides it among the atoms, and another division would give other shares.", "zero_of_the_shifts": "The blank only adds HfO₂ to HfO₂, which should shift nothing, yet its vacuum step lies 0.26 ± 0.05 V from that of the stack with no layer, for an unknown cause. So the zero of these shifts is unsure by about that much, and those from the blank were mostly more negative than the measured ones.", "threshold_shift_of_all_cells_V": {"mean": -0.737, "standard_error": 0.071, "cells": 128, "mean_from_the_stack_with_no_layer": -0.472}, "r2SCAN": {"vacuum_step_hafnia_less_silica_eV": -0.133, "slab_gap_eV": 4.185, "highest_filled_state_shares": {"O": 0.95, "Si": 0.0, "Hf": 0.05, "Ra": 0.0, "Zr": 0.0}, "lowest_empty_state_shares": {"O": 0.66, "Si": 0.12, "Hf": 0.1, "Ra": 0.05, "Zr": 0.07}, "threshold_shift_V": -1.455, "largest_force_left_eV_per_angstrom": 0.104, "dopants": {"Ra": {"effective_coordination_number": 7.23, "oxygen_bond_angstrom": 2.894, "share_of_its_oxygens_on_Si": 0.15, "share_of_its_oxygens_on_Hf": 0.81}, "Zr": {"effective_coordination_number": 4.44, "oxygen_bond_angstrom": 2.013, "share_of_its_oxygens_on_Si": 0.25, "share_of_its_oxygens_on_Hf": 0.62}}, "Si_O_Si_bridges": 45, "oxygens_on_one_Si": 6, "O_O_bonds": 0}, "structure_from_the_learned_potentials": {"cell_angstrom": [10.5, 10.5, 30.0], "elements": "O Si O O Si O O O O O O O Si Si O O Si Si O O Si O O O O O O Si Si O Si Si O Si Si Si O Si O O O Si Si O O O O O Si Si O O Si Si O O O O O O Si O O O O Si O O O O Si O O O O Hf O O Hf O O O O O O O Hf O O O O O O Hf O O O O Hf O O O Hf Hf O O Hf Hf O O O O O O O O Hf O Hf O Hf Hf O Hf O Hf O Hf O Hf Hf O Hf O O Hf O Hf Hf O O Hf O Hf O O Ra O O O O Ra O Zr O O O Zr O O Ra Ra Zr Zr", "tags": "11101010001001110000010010011111101100010101111100010010000101001011001012222211221111222121212211221211112221111112122212222121211121212221121111111111111111111111", "positions_angstrom": [[4.671, 5.703, 10.074], [9.625, 9.34, 11.598], [8.507, 8.538, 12.427], [10.174, 3.996, 5.39], [3.219, 2.609, 11.926], [6.128, 1.006, 5.868], [6.51, 0.18, 11.922], [4.032, 7.667, 8.491], [0.287, 7.834, 7.706], [8.171, 8.088, 8.055], [1.802, 2.388, 11.115], [9.475, 1.37, 5.781], [5.433, 10.312, 6.762], [3.593, 4.55, 9.722], [9.696, 8.791, 10.067], [0.684, 5.312, 14.603], [9.619, 8.668, 8.456], [2.504, 10.096, 7.024], [2.319, 4.42, 5.768], [2.261, 8.677, 6.222], [0.765, 8.012, 6.161], [6.921, 7.019, 10.116], [1.303, 0.606, 6.651], [10.314, 9.224, 5.551], [6.796, 4.762, 11.425], [5.412, 8.695, 6.445], [7.575, 3.194, 5.692], [1.584, 7.934, 12.036], [4.985, 0.366, 11.173], [4.073, 3.427, 10.811], [5.939, 6.069, 10.998], [0.023, 5.379, 13.112], [10.199, 3.926, 9.936], [4.936, 7.294, 7.187], [7.582, 4.204, 12.725], [1.022, 3.812, 10.842], [6.409, 2.52, 7.994], [6.594, 1.3, 9.055], [6.242, 6.45, 7.634], [0.616, 4.103, 12.359], [8.523, 5.543, 8.614], [7.867, 1.197, 11.57], [10.264, 0.127, 6.435], [7.91, 1.372, 9.951], [2.077, 4.882, 10.218], [3.958, 1.133, 12.185], [7.793, 2.582, 12.4], [5.349, 1.445, 10.071], [9.132, 2.937, 6.098], [0.816, 5.0, 6.022], [6.099, 10.469, 8.245], [2.672, 8.05, 13.198], [6.217, 2.586, 6.369], [9.75, 4.507, 8.488], [0.628, 9.244, 12.159], [9.269, 3.171, 7.703], [0.504, 5.069, 7.62], [4.152, 6.164, 6.311], [0.719, 6.55, 5.458], [4.385, 9.487, 10.576], [3.755, 4.588, 6.541], [2.293, 7.933, 10.55], [2.544, 9.824, 8.616], [3.454, 4.271, 8.105], [9.216, 0.403, 11.867], [7.463, 6.754, 8.627], [6.662, 4.313, 14.038], [8.909, 5.122, 13.022], [3.888, 0.28, 6.621], [4.923, 3.544, 6.043], [3.31, 8.707, 9.547], [9.679, 10.195, 7.898], [9.108, 0.793, 20.965], [2.72, 2.416, 22.59], [10.495, 2.407, 22.785], [4.125, 7.657, 23.08], [2.753, 0.659, 24.541], [8.004, 0.659, 24.541], [3.022, 5.811, 20.423], [1.022, 9.606, 19.721], [10.488, 5.904, 22.789], [7.998, 4.158, 24.556], [9.094, 9.451, 18.727], [9.122, 4.012, 20.892], [0.991, 2.119, 19.513], [3.7, 2.111, 18.901], [9.372, 4.154, 23.08], [2.749, 4.156, 24.551], [0.314, 0.652, 24.6], [3.653, 3.305, 16.345], [2.712, 5.902, 22.593], [5.809, 1.422, 17.678], [7.962, 5.902, 22.595], [10.454, 7.957, 19.154], [7.971, 2.418, 22.595], [10.495, 9.402, 22.781], [8.752, 2.555, 18.722], [4.054, 7.55, 20.972], [1.462, 2.407, 24.172], [8.001, 7.655, 24.546], [10.451, 7.795, 17.092], [5.56, 7.662, 24.61], [3.889, 6.72, 17.1], [2.822, 4.528, 15.11], [4.145, 5.38, 18.704], [3.984, 4.072, 21.004], [4.125, 4.158, 23.08], [6.713, 2.41, 24.177], [5.241, 9.407, 22.788], [9.123, 7.863, 20.793], [6.35, 3.583, 19.63], [2.918, 0.503, 15.062], [3.712, 9.582, 18.734], [6.56, 0.814, 20.639], [8.329, 1.582, 15.821], [0.31, 7.655, 24.605], [6.637, 5.712, 15.611], [5.564, 0.658, 24.603], [9.376, 7.653, 23.077], [5.558, 4.158, 24.609], [5.146, 0.372, 19.253], [4.13, 0.66, 23.076], [2.749, 7.655, 24.547], [6.708, 5.907, 24.18], [5.246, 2.411, 22.787], [10.402, 3.837, 19.319], [5.238, 5.91, 22.794], [2.775, 9.139, 20.4], [2.719, 9.406, 22.592], [5.022, 3.399, 18.122], [8.046, 9.69, 20.429], [8.568, 5.305, 16.142], [1.461, 9.402, 24.172], [1.559, 4.428, 20.324], [7.971, 9.405, 22.593], [2.627, 2.532, 20.53], [0.307, 4.154, 24.606], [9.382, 0.654, 23.075], [6.711, 9.407, 24.174], [3.685, 0.585, 20.92], [7.202, 7.427, 14.709], [1.457, 5.902, 24.176], [6.45, 3.935, 16.759], [7.781, 2.417, 20.517], [0.558, 6.68, 12.29], [3.194, 3.371, 13.371], [6.932, 6.199, 20.008], [10.462, 3.737, 17.187], [5.91, 6.831, 17.147], [5.572, 6.977, 12.274], [3.246, 8.393, 16.335], [7.606, 9.477, 16.729], [2.13, 5.67, 16.683], [0.012, 5.852, 16.684], [5.415, 9.555, 14.203], [4.378, 5.768, 15.308], [10.044, 5.837, 18.753], [3.453, 9.261, 14.605], [6.453, 9.246, 19.208], [1.931, 7.26, 19.507], [1.483, 0.629, 17.367], [5.354, 1.861, 14.807], [8.446, 3.158, 16.823], [6.662, 8.379, 13.122]]}, "structure_after_r2SCAN": {"cell_angstrom": [10.5, 10.5, 30.0], "elements": "O Si O O Si O O O O O O O Si Si O O Si Si O O Si O O O O O O Si Si O Si Si O Si Si Si O Si O O O Si Si O O O O O Si Si O O Si Si O O O O O O Si O O O O Si O O O O Si O O O O Hf O O Hf O O O O O O O Hf O O O O O O Hf O O O O Hf O O O Hf Hf O O Hf Hf O O O O O O O O Hf O Hf O Hf Hf O Hf O Hf O Hf O Hf Hf O Hf O O Hf O Hf Hf O O Hf O Hf O O Ra O O O O Ra O Zr O O O Zr O O Ra Ra Zr Zr", "tags": "11101010001001110000010010011111101100010101111100010010000101001011001012222211221111222121212211221211112221111112122212222121211121212221121111111111111111111111", "positions_angstrom": [[4.656, 5.644, 10.044], [9.616, 9.211, 11.617], [8.498, 8.373, 12.399], [10.174, 3.996, 5.39], [3.188, 2.494, 11.88], [6.128, 1.006, 5.868], [6.503, 0.111, 11.896], [4.032, 7.667, 8.491], [0.287, 7.834, 7.706], [8.171, 8.088, 8.055], [1.788, 2.286, 11.03], [9.475, 1.37, 5.781], [5.433, 10.312, 6.762], [3.574, 4.493, 9.732], [9.709, 8.734, 10.059], [0.585, 5.127, 14.573], [9.619, 8.668, 8.456], [2.504, 10.096, 7.024], [2.319, 4.42, 5.768], [2.261, 8.677, 6.222], [0.765, 8.012, 6.161], [6.902, 6.961, 10.117], [1.303, 0.606, 6.651], [10.314, 9.224, 5.551], [6.793, 4.626, 11.325], [5.412, 8.695, 6.445], [7.575, 3.194, 5.692], [1.555, 7.758, 12.003], [5.0, 0.297, 11.152], [4.051, 3.346, 10.786], [5.937, 5.955, 10.97], [-0.04, 5.224, 13.08], [10.19, 3.899, 9.914], [4.936, 7.294, 7.187], [7.533, 4.071, 12.665], [1.002, 3.712, 10.824], [6.409, 2.52, 7.994], [6.594, 1.3, 9.055], [6.242, 6.45, 7.634], [0.554, 3.937, 12.332], [8.523, 5.543, 8.614], [7.869, 1.079, 11.551], [10.264, 0.127, 6.435], [7.92, 1.286, 9.931], [2.06, 4.807, 10.234], [3.945, 1.04, 12.138], [7.813, 2.47, 12.352], [5.35, 1.406, 10.065], [9.132, 2.937, 6.098], [0.816, 5.0, 6.022], [6.099, 10.469, 8.245], [2.664, 7.776, 13.14], [6.217, 2.586, 6.369], [9.75, 4.507, 8.488], [0.613, 9.074, 12.188], [9.269, 3.171, 7.703], [0.504, 5.069, 7.62], [4.152, 6.164, 6.311], [0.719, 6.55, 5.458], [4.386, 9.426, 10.551], [3.755, 4.588, 6.541], [2.257, 7.873, 10.507], [2.544, 9.824, 8.616], [3.454, 4.271, 8.105], [9.204, 0.271, 11.867], [7.463, 6.754, 8.627], [6.562, 4.126, 13.936], [8.845, 5.005, 12.955], [3.888, 0.28, 6.621], [4.923, 3.544, 6.043], [3.286, 8.68, 9.548], [9.679, 10.195, 7.898], [8.833, 0.351, 20.991], [2.435, 1.978, 22.628], [10.209, 1.97, 22.822], [3.839, 7.219, 23.118], [2.467, 0.221, 24.579], [7.719, 0.222, 24.579], [2.79, 5.385, 20.447], [0.748, 9.183, 19.713], [10.203, 5.466, 22.827], [7.713, 3.72, 24.594], [8.777, 9.003, 18.768], [8.896, 3.56, 20.925], [0.773, 1.697, 19.52], [3.491, 1.734, 18.936], [9.086, 3.716, 23.118], [2.463, 3.718, 24.588], [0.028, 0.215, 24.638], [3.51, 2.98, 16.322], [2.426, 5.464, 22.631], [5.539, 0.98, 17.676], [7.676, 5.464, 22.632], [10.15, 7.54, 19.194], [7.686, 1.98, 22.632], [10.21, 8.964, 22.819], [8.518, 2.166, 18.707], [3.806, 7.121, 21.01], [1.177, 1.969, 24.21], [7.716, 7.217, 24.583], [10.287, 7.399, 17.134], [5.274, 7.224, 24.648], [3.836, 6.347, 17.114], [2.721, 4.237, 15.115], [3.957, 5.006, 18.725], [3.74, 3.651, 21.048], [3.839, 3.72, 23.118], [6.428, 1.972, 24.215], [4.956, 8.969, 22.826], [8.829, 7.433, 20.842], [6.13, 3.153, 19.617], [2.845, 0.107, 15.004], [3.411, 9.166, 18.794], [6.295, 0.425, 20.644], [8.051, 1.259, 15.728], [0.024, 7.218, 24.643], [6.562, 5.359, 15.63], [5.279, 0.22, 24.64], [9.091, 7.215, 23.115], [5.272, 3.72, 24.647], [4.864, -0.039, 19.299], [3.845, 0.222, 23.114], [2.464, 7.217, 24.585], [6.423, 5.47, 24.218], [4.96, 1.973, 22.825], [10.182, 3.413, 19.333], [4.952, 5.472, 22.832], [2.468, 8.695, 20.447], [2.434, 8.968, 22.63], [4.84, 2.963, 18.093], [7.75, 9.251, 20.46], [8.473, 4.88, 16.074], [1.176, 8.965, 24.21], [1.336, 3.996, 20.335], [7.686, 8.968, 22.631], [2.39, 2.115, 20.556], [0.022, 3.716, 24.644], [9.096, 0.217, 23.113], [6.426, 8.969, 24.212], [3.414, 0.161, 20.957], [7.162, 7.099, 14.742], [1.172, 5.464, 24.214], [6.307, 3.55, 16.724], [7.564, 1.997, 20.524], [0.514, 6.504, 12.218], [3.122, 3.212, 13.327], [6.559, 5.775, 20.159], [10.327, 3.339, 17.198], [5.851, 6.448, 17.188], [5.551, 6.782, 12.29], [3.31, 8.058, 16.338], [7.255, 9.15, 16.776], [2.024, 5.37, 16.677], [-0.113, 5.475, 16.707], [5.448, 9.317, 14.191], [4.311, 5.42, 15.324], [9.836, 5.414, 18.746], [3.48, 8.916, 14.595], [6.134, 8.822, 19.276], [1.585, 6.828, 19.711], [1.387, 0.151, 17.412], [5.352, 1.605, 14.763], [8.311, 2.782, 16.796], [6.695, 8.105, 13.185]]}, "run_times": ["melt and quench of 2 cells with the learned potential PET-MAD, 64 runs (164 atoms): 1,951 to 5,797 s each on 4 vCPUs (AMD EPYC, Intel Xeon).", "r²SCAN relaxation, 128 runs (164 atoms): 260 to 1,866 s each on 16 vCPUs (AMD EPYC, Intel Xeon).", "HSE06 single point, 4 runs (164 atoms): 632 to 1,075 s each on 16 vCPUs (AMD EPYC, Intel Xeon)."]}